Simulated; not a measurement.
{"formula": "Mo2NiPd6", "space_group": "Fmmm", "property": "plasma frequency and Fermi velocity", "method": {"name": "r²SCAN", "program": "The DFT code and BoltzTraP2 26.3.1", "known_error": "In our tests on 28 metals, its plasma frequencies missed the measured ones by 13% in the median and were mostly too high, most of all in the magnets Fe and FeSn, at 1.7 and 2.6 times the measured."}, "notes": ["BoltzTraP2 interpolated the bands from 1781 irreducible k-points. The sums over the Fermi surface are at 300 K, without spin–orbit coupling. The plasma frequency is Drude's, unscreened. All electrons are taken to have one mean free path λ, which isn't calculated. Correlations that make electrons heavier are left out.", "These are the figures of the magnetic order that is given, and can change much with that order.", "The remaining notes are on the crystal's structure and ground state.", "r²SCAN can give a metal moments that are too large, or that the real one lacks, and can choose the wrong order."], "values": {"plasma_frequency_eV": 3.47, "rms_fermi_velocity_1e5_m_per_s": 2.84, "resistivity_times_mean_free_path_1e-16_ohm_m2": 13.7, "lowest_plasma_frequency_eV": 3.11, "highest_plasma_frequency_eV": 3.79, "resistivity_times_mean_free_path_along_best_axis_1e-16_ohm_m2": 11.6, "resistivity_times_mean_free_path_along_worst_axis_1e-16_ohm_m2": 16.3, "spin_polarisation_of_current_percent": 17}, "structure": {"cell": {"a": 3.85, "b": 11.579, "c": 11.726}, "sites": [["Mo", "8h", 0, 0.3308, 0], ["Ni", "4a", 0, 0, 0], ["Pd", "8i", 0, 0, 0.3399], ["Pd", "16m", 0, 0.1648, 0.1609]], "relaxed_in": "r²SCAN", "starting_structure": "a calculated one from the Alexandria database"}, "ground_state": {"method": "r²SCAN", "program": "dft", "energy_above_hull_meV_per_atom": 37, "magnetic_order": "ferromagnetic"}, "notes_on_the_results": {"notes": ["The plasma frequency is 3.79 eV along a, 3.48 along b and 3.11 along c, with a root mean square of 3.47.", "The resistivity times λ is 11.6 × 10⁻¹⁶ Ω m² along a, 13.9 along b and 16.3 along c, with a harmonic mean of 13.7.", "The mean plasma frequency is 2.66 eV for the majority spin and 2.23 eV for the minority spin, which add in squares. In these sums the two spins have 0.31 and 0.52 states per eV and atom, with root-mean-square velocities of 3.56 and 2.31 × 10⁵ m/s. With one relaxation time, the current's spin polarisation is 17%, in favour of the majority spin."]}, "run_times": {"this_property": ["r²SCAN single point with band energies, 11 runs (9 atoms, 1,280 k-points, spin-polarised): from 37 s (bands at 121 k-points) to 59 s (bands at 445 k-points) on 16 vCPUs (AMD EPYC), summing to 8.2 min.", "BoltzTraP2, band interpolation and Boltzmann transport, 4 runs (9 atoms): from 9 s (16 bands, 121 irreducible k-points) to 33 s (17 bands, 1,781 irreducible k-points) on 4 vCPUs (AMD EPYC), summing to 67 s.", "Together these used 2.3 vCPU-hours."]}}